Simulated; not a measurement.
{"formula": "NiPdZn6", "space_group": "P4/mmm", "property": "plasma frequency and Fermi velocity", "method": {"name": "r²SCAN", "program": "The DFT code and BoltzTraP2 26.3.1", "known_error": "In our tests on 28 metals, its plasma frequencies missed the measured ones by 13% in the median and were mostly too high, most of all in the magnets Fe and FeSn, at 1.7 and 2.6 times the measured."}, "notes": ["BoltzTraP2 interpolated the bands from 2916 irreducible k-points. The sums over the Fermi surface are at 300 K, without spin–orbit coupling. The plasma frequency is Drude's, unscreened. All electrons are taken to have one mean free path λ, which isn't calculated. Correlations that make electrons heavier are left out."], "structure": {"cell": {"a": 3.761, "c": 7.478}, "sites": [["Ni", "1a", 0, 0, 0], ["Pd", "1b", 0, 0, 0.5], ["Zn", "1c", 0.5, 0.5, 0], ["Zn", "1d", 0.5, 0.5, 0.5], ["Zn", "4i", 0, 0.5, 0.2392]], "relaxed_in": "r²SCAN", "starting_structure": "a calculated one from the Alexandria database"}, "values": {"plasma_frequency_eV": 8.16, "rms_fermi_velocity_1e5_m_per_s": 10.5, "resistivity_times_mean_free_path_1e-16_ohm_m2": 7.86, "lowest_plasma_frequency_eV": 8.09, "highest_plasma_frequency_eV": 8.19, "resistivity_times_mean_free_path_along_best_axis_1e-16_ohm_m2": 7.75, "resistivity_times_mean_free_path_along_worst_axis_1e-16_ohm_m2": 8.1}, "ground_state": {"method": "r²SCAN", "program": "dft", "energy_above_hull_meV_per_atom": 35, "magnetic_order": "none"}, "notes_on_the_results": {"notes": ["The plasma frequency is 8.19 eV in the ab plane and 8.09 along c, with a root mean square of 8.16. On their own k-mesh, these sums have 0.31 states per eV and atom at the Fermi level.", "The resistivity times λ is 7.75 × 10⁻¹⁶ Ω m² in the ab plane and 8.10 along c, with a harmonic mean of 7.86."]}, "run_times": {"this_property": ["r²SCAN single point with band energies, 2 runs (8 atoms, 432 k-points): 14 s (bands at 75 k-points) and 21 s (bands at 192 k-points) on 4 vCPUs (AMD EPYC).", "r²SCAN single point with band energies, 8 runs (8 atoms, 432 k-points): from 8 s (bands at 450 k-points) to 19 s (bands at 1,458 k-points) on 16 vCPUs (AMD EPYC), summing to 1.7 min.", "BoltzTraP2, band interpolation and Boltzmann transport, 5 runs (8 atoms): from 14 s (5 bands, 75 irreducible k-points) to 85 s (5 bands, 2,916 irreducible k-points) on 4 vCPUs (AMD EPYC), summing to 2.7 min.", "Together these used 41 vCPU-minutes."]}}